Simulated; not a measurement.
{"capacitor": "A film of wurtzite GaN (0001), 8 cation planes thick, at the polar bulk's lattice, between C-ended TaC(111) electrodes", "model": "It's a periodic stack at 0 K, which starts as one domain with abrupt, coherent interfaces, though the search may move their outermost anions. One slab of the electrode joins the film's top to the next image's bottom, which shorts the capacitor. The cell's area is 8.8 Å², each plane has 1 of the film's cations, and the electrodes are strained onto it. Unless a change is named, the film starts stoichiometric, in whole bilayers. Polarisation is counted from the flat, layered form's, so it points to the metal-polar face.", "method": "Plane-wave PAW DFT in VASP 6.6.1 at 520 eV, with 16 irreducible k-points, Gaussian smearing of 0.15 eV and no spin. For each face the learned potential PET-MAD proposed structures, from a basin-hopping search of the registry and the outermost atoms' places, at one orientation of the electrode. Where it found several low ones, they were ranked by three DFT steps each, in a film of 6 cation planes whose middle was held as in the bulk. The whole stack's atoms and its third cell vector were then relaxed in r²SCAN+rVV10, with PET-MAD proposing the steps. Every other method is a single point on that structure. A barrier is the distance from the Fermi level to the film's band edge, extrapolated to its outermost cations along the straight line of the electrostatic potential at its middle's atoms, whose slope is the field. In a polar (001) fluorite that line is fitted with a tail from each face, which falls to 31% a plane, so its field is the one that the middle would have without the faces' distortions. r²SCAN+rVV10's edges are those of a crystal that repeats the film's middle, on a Γ-centred mesh and without spin–orbit coupling. Each other method's edges are those, moved by its difference from r²SCAN+rVV10 in the bulk. r²SCAN+rVV10, PBEsol, LDA and RPBE, whose gaps are too small, are each self-consistent in the whole stack. The values with HSE06's edges keep r²SCAN+rVV10's potential and Fermi level in the stack. The polarisation is the Berry phase of the crystal that repeats the middle, and the displacement field adds the electrons' response to the film's field, by PBEsol's optical permittivity. A layer's offset is null where it lacks a fifth or more of the bulk's anions. A contact is a pair within 1.2 times the sum of its covalent radii, and isn't a bond where anions lie between two metals.", "known_errors": "These ideal interfaces miss our marks against measured ones, which are rough, oxidised and full of defects. Our 52 barriers with HSE06's edges are a mean of 0.6 eV (28%) off, counting three that we couldn't calculate as wholly wrong, and their changes between electrodes 0.47 eV (94%), with 71% of signs right. In GaN the Fermi level always came out too near the valence band, by up to 1.2 eV. In our own tests, HSE06 in the whole stack differed from its edges alone by a mean of 0.15 eV, and by up to 0.7 (25%). An electrode twice as thick moved two stacks' barriers by up to 0.07 eV (3%), and Quantum ESPRESSO matched VASP's PBEsol barriers to a mean of 0.01 eV (under 1%). The barriers' changes on switching also miss our mark. Eight are a mean of 0.7 eV (130%) from measured ones, which is worse than guessing no change. SrRuO₃'s screening length on BaTiO₃ is 2.1 and 3.4 times two measured ones. An electrode twice as thick moved two stacks' changes by 0.05 eV (14 and 10%). Faces of nearly the same energy can have very different barriers, and the search can miss a lower one. Between HfO₂, Hf₀.₅Zr₀.₅O₂ and ZrO₂ on one electrode, beyond the usual shift between those films, 30% of the barriers differed by over 0.25 eV (14% of their mean), and the worst by 2.5 eV, which can reverse the change on switching. So such a difference may come from the face that was found, and not from the film or electrode.", "numerical_checks": "The relaxation took 3 DFT points, and left a largest force of 0.028 eV/Å. A single point with spin kept some moments, but changed the energy by under 0.005 eV a cell, which is too little to tell whether the stack is magnetic. A finer k-mesh moves PBEsol's barriers by up to 0.039 eV (2.1% of its gap), and the voltage across the film from 0.789 to 0.755 V (by 4%).", "doubts": ["Some of these results are doubtful; see the notes after them."], "the_film's_bulk": {"lattice": "stress-free", "atoms_in_its_cell": 4, "that_cell's_r²SCAN+rVV10_edges_A": [3.181, 3.181, 5.181], "angles_deg": [90.0, 90.0, 120.0], "gaps_eV": {"r²SCAN+rVV10": 2.32, "PBEsol": 1.91, "LDA": 1.96, "RPBE": 2.01, "TASK": 3.0, "HSE06": 3.25}, "the_polar_phase's_r²SCAN+rVV10_polarisation_across_the_film_uC_per_cm2": 133.9, "its_PBEsol_optical_permittivity": 5.9}, "the_electrodes": {"crystal": "rock-salt TaC", "face": "C-ended TaC(111)", "r²SCAN+rVV10_bulk_a_b_c_A": [4.454, 4.454, 4.454], "principal_strains_to_fit_the_film_percent": [1.0, 1.0], "atomic_planes": 7, "atoms_in_its_first_plane": {"C": 1}}, "on_switching": {"about": "The downward state is the upward one inverted. Each polarity has its own lowest interfaces, so these include any change in their bonding or registry, which a real electrode may not follow. The effective screening length is ε₀ times the barrier's change over the displacement field's, and is negative where that bonding outweighs the imperfect screening.", "either_electrode": {"electron_barrier_with_the_polarisation_pointing_away_less_towards_it_eV": {"r²SCAN+rVV10": -0.9, "PBEsol": -0.79, "LDA": -0.75, "RPBE": -0.82, "the_methods_agree_in_sign": "yes", "PBEsol_on_a_finer_k-mesh": -0.76}, "r²SCAN+rVV10_effective_screening_length_A": -0.029}}, "polarised_upwards": {"outcome": "It stays polar, with 101% of the bulk's polarisation across its middle.", "between_the_outermost_cation_planes_A": 18.13, "barriers_at_the_bottom_and_top_eV": {"HSE06's edges on r²SCAN+rVV10's line-up": {"for_electrons": [1.06, 1.95], "for_holes": [2.19, 1.29]}, "r²SCAN+rVV10": {"for_electrons": [0.68, 1.58], "for_holes": [1.62, 0.73]}, "PBEsol": {"for_electrons": [0.45, 1.24], "for_holes": [1.45, 0.66]}, "LDA": {"for_electrons": [0.52, 1.28], "for_holes": [1.44, 0.68]}, "RPBE": {"for_electrons": [0.52, 1.34], "for_holes": [1.49, 0.67]}, "PBEsol_on_a_finer_k-mesh": {"for_electrons": [0.49, 1.25], "for_holes": [1.41, 0.66]}}, "upward_field_in_the_film_MV_per_cm": {"r²SCAN+rVV10": 5.0, "PBEsol": 4.4, "LDA": 4.2, "RPBE": 4.5}, "r²SCAN+rVV10_in_the_middle": {"upward_polarisation_of_its_structure_at_no_field_uC_per_cm2": 135.8, "upward_displacement_field_uC_per_cm2": 138.4, "strain_across_the_film_percent": -0.1}, "r²SCAN+rVV10_cation_planes_from_the_bottom": {"height_A": [0.0, 2.59, 5.18, 7.77, 10.36, 12.94, 15.53, 18.13], "cations'_offset_above_their_layer's_anions_A": [2.21, 0.65, 0.65, 0.65, 0.65, 0.65, 0.65, 0.66], "that_offset_in_the_bulk_A": [0.64, 0.64, 0.64, 0.64, 0.64, 0.64, 0.64, 0.64], "states_at_the_Fermi_level_per_eV_and_cation": [0.37, 0.013, 0.00065, 6.7e-05, 2.9e-05, 0.00011, 0.0012, 0.0093], "cations'_mean_Bader_charge_e": [1.27, 1.61, 1.62, 1.62, 1.62, 1.62, 1.62, 1.56]}, "r²SCAN+rVV10_interfaces": {"bottom": {"that_plane's_buckling_A": 0.0, "outermost_non-metals'_heights_beyond_those_cations_A": {"N": [2.21]}, "this_face_has_reacted": "The electrode took 1 of the film's N in each cell, against 1 of its cations in a plane.", "outermost_non-metals'_mean_Bader_charges_e": {"N": -1.5}, "search": "PET-MAD relaxed 192 structures, and DFT tried 2. In J/m² over the chosen one they had 0.00, 0.16 in r²SCAN+rVV10, roughly, and 0.00, 0.12 on PET-MAD."}, "top": {"outermost_cations_to_the_electrode's_first_plane_A": 2.01, "that_plane's_buckling_A": 0.0, "outermost_non-metals'_heights_beyond_those_cations_A": {"N": [-0.66]}, "contacts_from_the_film_to_the_electrode": [{"pair": "Ga–C", "per_nm2": 11.4, "shortest_and_mean_A": [2.01, 2.01]}], "Bader_charge_of_the_electrode's_nearer_half_e_per_nm2": -4.46, "outermost_non-metals'_mean_Bader_charges_e": {"N": -1.59}, "search": "Of 192 structures relaxed on PET-MAD, no other was distinct and low enough to try in DFT."}}, "r²SCAN+rVV10_structure": {"formula": "Ga8N8C4Ta3", "cell_A": [[3.181, 0.0, 0.0], [-1.591, 2.755, 0.0], [1.606, -0.915, 29.77]]}}, "notes_on_the_results": {"doubts": ["In this stack, the bottom face reacted in the search and isn't abrupt, as the electrode took 1 of the film's N in each cell, against 1 of its cations in a plane."]}, "run_times": ["r²SCAN+rVV10 relaxation of the film's bulk crystal in VASP (4 atoms): 376 s on 32 vCPUs (AMD EPYC).", "r²SCAN+rVV10, PBEsol, LDA, RPBE, TASK band edges of the film's bulk crystal in VASP (4 atoms): 32 s on 32 vCPUs (AMD EPYC).", "HSE06 band edges of the film's bulk crystal in VASP (4 atoms): 191 s on 32 vCPUs (AMD EPYC).", "r²SCAN+rVV10 Berry phases and PBEsol optical permittivity of the film's bulk crystal in VASP (4 atoms): 230 s on 32 vCPUs (AMD EPYC).", "r²SCAN+rVV10 relaxation of an electrode's bulk crystal in VASP (8 atoms): 668 s on 16 vCPUs (AMD EPYC).", "search for an interface's structure with the learned potential PET-MAD, 2 runs (15 atoms): 71 to 85 s each on 32 vCPUs (AMD EPYC, Intel Xeon).", "first relaxation of a capacitor with the learned potential PET-MAD, 3 runs (19 to 23 atoms): 14 to 16 s each on 8 vCPUs (AMD EPYC).", "r²SCAN+rVV10 relaxation of a capacitor in VASP, with steps from PET-MAD, 3 runs (19 to 23 atoms): 301 to 436 s each on 32 vCPUs (AMD EPYC).", "r²SCAN+rVV10 single point of a capacitor in VASP, with Bader charges by critic2 (23 atoms): 185 s on 32 vCPUs (Intel Xeon).", "PBEsol, LDA, RPBE single points of a capacitor in VASP (23 atoms): 156 s on 32 vCPUs (AMD EPYC).", "PBEsol single point of a capacitor in VASP (23 atoms): 88 s on 32 vCPUs (AMD EPYC).", "r²SCAN+rVV10 single point of a capacitor with spin in VASP (23 atoms): 414 s on 32 vCPUs (AMD EPYC).", "single points of a capacitor in VASP, with no result: 212 s on 32 vCPUs (AMD EPYC).", "r²SCAN+rVV10 band edges and Berry phase of a crystal that repeats the film's middle in VASP (4 atoms): 36 s on 32 vCPUs (AMD EPYC)."]}